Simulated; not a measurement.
{"property": "binding energies and charge levels of a defect pair", "host": "β-Ga₂O₃", "formula": "Ga2O3", "space_group": "C2/m", "defect": "Ti on a site of Ga next to an interstitial H", "symbol": "Ti_Ga–H_i", "method": "The defects' values and the gaps are calculated by DFT, and not measured. The main ones are the hybrid HSE06's, with PBE0's and r²SCAN's beside them where those were obtained. The program is the DFT code, a plane-wave PAW code, at 420 eV, with one mean-value k-point in each supercell. In every functional the cell is held at r²SCAN's lattice, and the host's sites and the distances between them are r²SCAN's. At each charge r²SCAN relaxed many starts in the small cell (sites, bonds made or broken, spins and random moves), and the best of those in the main cell. HSE06 then relaxed the best few at the charges that might be stable, with further starts where a carrier might settle on one atom. PBE0, whose gap is wider, relaxed HSE06's lowest states again. Charged cells have Kumagai and Oba's correction (Phys. Rev. B 89, 195205), by our own code, with the static permittivity. Band edges are the perfect crystal's in the same functional, a hybrid's from a coarse mesh plus r²SCAN's change to a fine one, and they aren't shifted to the measured gap. As a check of the size, r²SCAN's lowest structures were relaxed again in the large cell. There is no spin–orbit coupling, dispersion term or vibrational energy. Each run's spin is collinear and fixed. Open shells with no net spin were tried only on dangling bonds in a covalent crystal, or where some moments had turned over by themselves. Holes on separate anions were mostly tried only with parallel spins, so their net spin is undecided.", "known_error": "Against 60 measured levels of pairs, most of them in Si and none a deep one in an oxide, this method's HSE06 missed by 0.09 eV on average and by at most 0.42, so close levels or spins may be in the wrong order, and 14 of the 60 came out metastable or at or beyond a band's edge. Against 18 measured binding energies HSE06 missed by 0.21 eV on average and by at most 0.74, nearly always binding too strongly. Other functionals' values weren't checked against measurements. Levels in wide-gap oxides and nitrides are probably less sure, since they move with the share of exact exchange. The large cell moved about 95% of r²SCAN's levels and bindings by 0.09 eV or less, though it tends to move a layered host's further. Searching 61 defects again, with three times the random moves, found a lower state in HSE06 for 5 of them, by 0.2 to 0.5 eV, and at 7 of 183 stable charges.", "definitions": "The two parts are nearest neighbours of their kinds of site, and an interstitial lies beside its partner or on an atom beside it. A binding energy is the separate parts' energy less the pair's, so it's positive where they attract. At a fixed charge the parts share it in the cheapest way that their counted states allow, which may leave a hole (h⁺) or an electron (e⁻) to the crystal. At a given Fermi level each has its own stable charge, and electrons come and go at that level. A neutral defect is the lowest of its neutral state and its charged ones with their carriers given to the crystal, at the band's edge or self-trapped. Each charge has the lowest sites, shape and spin that were found for it, so a level may join states on unlike sites. Levels are thermodynamic. Stable charges, structures and unlabelled values are HSE06's. A level at or just beyond an edge is of a localised state, and may lie inside the real gap, above all where HSE06's is too narrow. Another functional's values are for the same charges, from its own valence band, and may lie outside its own gap. They're left out where no such state was obtained in it, or its lowest isn't counted. A state isn't counted if a carrier has over 30% of its weight spread on the far half of the atoms, so shallow, hydrogen-like levels are missing, and such a donor or acceptor shows as charged across the gap. Nor is one in which the host breaks down at an extreme charge, by joining its anions with more holes than the parts bring or by further atoms leaving their sites, though most that have a milder charge's shape do count, as do most pairs with v_O at +2. Such states weren't searched in full. A state's energy is its cell's less the perfect cell's, with its electrons exchanged at the valence band's top and no reservoir for its atoms. Its nearest atoms are in Å from its middle. An atom's moment is the spin in its share of the cell, which can be a neighbour's dangling bond's. A small v is a vacancy.", "band_gap_eV": {"HSE06": 4.18, "PBE0": 4.9, "r2SCAN": 3.03}, "binding_energies": {"at_fixed_charge": [{"reaction": "Ti_Ga(+1) + H_i(+1) → Ti_Ga–H_i(+2)", "binding_eV": {"HSE06": -0.37, "PBE0": -0.36, "r2SCAN": -0.37, "r2SCAN_in_the_large_cell": -0.37}}, {"reaction": "Ti_Ga(0) + H_i(+1) → Ti_Ga–H_i(+1)", "binding_eV": {"HSE06": 0.02, "PBE0": 0.03, "r2SCAN": 0.02, "r2SCAN_in_the_large_cell": 0.03}}], "by_fermi_level_in_HSE06": [{"fermi_level": "the host's own trapped hole's", "reaction": "Ti_Ga(+1) + H_i(+1) → Ti_Ga–H_i(+2)", "binding_eV": {"HSE06": -0.37}}, {"fermi_level": "mid-gap", "reaction": "Ti_Ga(+1) + H_i(+1) → Ti_Ga–H_i(+2)", "binding_eV": {"HSE06": -0.37}}, {"fermi_level": "the conduction band's bottom", "reaction": "Ti_Ga(0) + H_i(+1) → Ti_Ga–H_i(+1)", "binding_eV": {"HSE06": 0.02}}], "between_neutral_defects_in_HSE06": {"binding_eV": {"HSE06": 0.02}, "with_their_carriers_in_the_crystal": ["Ti_Ga–H_i(+1)", "H_i(+1)"]}}, "stable_charges_in_HSE06": [2, 1], "charge_transition_levels": [{"transition": "(+2/+1)", "above_valence_band_eV": {"HSE06": 3.13, "PBE0": 3.51, "r2SCAN": 2.6, "r2SCAN_in_the_large_cell": 2.6}, "below_conduction_band_in_HSE06_eV": 1.05}], "levels_at_or_just_beyond_an_edge_in_HSE06": [{"transition": "(+1/-1)", "above_valence_band_eV": {"HSE06": 4.38, "r2SCAN": 3.45}, "below_conduction_band_in_HSE06_eV": -0.2}], "parts_alone": {"Ti_Ga": {"stable_charges_in_HSE06": [1, 0], "charge_transition_levels": [{"transition": "(+1/0)", "above_valence_band_eV": {"HSE06": 3.52, "PBE0": 3.9, "r2SCAN": 2.99, "r2SCAN_in_the_large_cell": 2.99}, "below_conduction_band_in_HSE06_eV": 0.66}]}, "H_i": {"stable_charges_in_HSE06": [1], "charge_transition_levels": [], "levels_at_or_just_beyond_an_edge_in_HSE06": [{"transition": "(+1/-1)", "above_valence_band_eV": {"HSE06": 4.4, "PBE0": 4.79, "r2SCAN": 3.47, "r2SCAN_in_the_large_cell": 3.46}, "below_conduction_band_in_HSE06_eV": -0.21, "below_conduction_band_in_PBE0_eV": 0.12}]}}, "states": [{"method": "HSE06", "charge": 2, "stable_for_fermi_levels_eV": [0.0, 3.13], "net_spin_μB": 0, "structure": "One Ti lies on a 6-fold site of Ga, with 6 O at 1.88 to 2.06 Å. One H lies between the sites, with 1 O at 0.96 Å. Those two atoms are 2.80 Å apart.", "energy_eV": {"HSE06": 1259.615}, "of_which_Kumagai_Oba_correction_eV": 0.669, "nearest_atoms": ["Ti 0.91 0.00 -1.06", "H -0.91 0.00 1.06", "O -1.87 0.00 1.17", "O 0.54 -1.43 0.11", "O 0.54 1.44 0.11", "O 2.78 0.01 -0.76", "O -1.01 0.00 -1.77", "O 1.05 1.49 -2.48", "O 1.05 -1.49 -2.48", "Ga -2.49 0.00 -0.66", "Ga -2.28 -1.59 2.55", "O -0.37 -1.48 3.11", "Ga -2.29 1.61 2.55", "O -0.37 1.50 3.11", "Ga 1.05 -1.53 1.92", "Ga 1.05 1.54 1.91"], "next_state_found": {"method": "HSE06", "higher_by_eV": {"HSE06": 0.03}, "net_spin_μB": 0, "structure": "One H lies between the sites, with 1 O at 1.02 Å. One Ti lies on a 6-fold site of Ga, with 6 O at 1.84 to 2.12 Å. Those two atoms are 2.67 Å apart."}}, {"method": "HSE06", "charge": 1, "stable_for_fermi_levels_eV": [3.13, 4.18], "net_spin_μB": 1, "structure": "One Ti lies on a 6-fold site of Ga, with 6 O at 1.95 to 2.21 Å. One H lies between the sites, with 1 O at 0.98 Å. Those two atoms are 2.86 Å apart. Its largest moments, in μB, are 0.90 on Ti.", "energy_eV": {"HSE06": 1262.747}, "of_which_Kumagai_Oba_correction_eV": 0.193, "nearest_atoms": ["Ti -0.67 -0.99 0.79", "H 0.67 0.99 -0.79", "O -0.23 0.70 -0.56", "O 2.04 2.04 -1.57", "O -2.58 -0.92 0.38", "O -0.33 -2.53 -0.42", "O 1.24 -0.90 1.41", "O -0.83 -2.50 2.18", "O -0.84 0.66 2.14", "Ga -0.90 0.58 -2.37", "Ga 2.63 2.12 0.19", "Ga -0.72 2.20 0.87", "O 2.09 -0.93 -1.62", "O 1.22 2.11 1.43"], "next_state_found": {"method": "HSE06", "higher_by_eV": {"HSE06": 0.05}, "net_spin_μB": 1, "structure": "One H lies between the sites, with 1 O at 0.97 Å. One Ti lies on a 6-fold site of Ga, with 6 O at 1.94 to 2.12 Å. Those two atoms are 2.82 Å apart. Its largest moments, in μB, are 0.89 on Ti."}}, {"method": "HSE06", "charge": 0, "stable_for_fermi_levels_eV": null, "net_spin_μB": 0, "structure": "One H lies between the sites, with 1 Ga at 1.69 Å and 1 Ti at 1.74 Å. One Ti lies on a 4-fold site of Ga, with 1 H at 1.74 Å and 4 O at 1.81 to 1.91 Å. Those two atoms are 1.74 Å apart.", "energy_eV": {"HSE06": 1267.427}, "of_which_Kumagai_Oba_correction_eV": 0}, {"method": "HSE06", "charge": -1, "stable_for_fermi_levels_eV": null, "net_spin_μB": 1, "structure": "One Ti lies on a 6-fold site of Ga, with 6 O at 1.97 to 2.14 Å. One H lies between the sites, with 2 Ga at 1.68 Å. Those two atoms are 3.01 Å apart. Its largest moments, in μB, are 0.89 on Ti.", "energy_eV": {"HSE06": 1271.512}, "of_which_Kumagai_Oba_correction_eV": 0.104}], "search": {"charges_tried": [-2, -1, 0, 1, 2, 3], "r2SCAN_relaxations_in_the_small_cell": 361, "r2SCAN_relaxations_in_the_main_cell": 34, "HSE06_relaxations": 13}, "host_crystal": {"lattice": "relaxed in r²SCAN", "primitive_cell_Å": ["0.0000 3.0389 0.0000", "-1.3883 0.0000 5.6397", "6.1273 -1.5195 0.0024"], "atoms_Å": ["Ga 0.7000 0.0000 1.6630", "Ga 4.0390 1.5195 3.9792", "Ga 3.9246 0.0000 1.0480", "Ga 0.8144 1.5195 4.5941", "O 1.1667 0.0000 3.4363", "O 3.5723 1.5195 2.2059", "O 2.0360 0.0000 0.3591", "O 2.7030 1.5195 5.2830", "O 5.0319 0.0000 4.2674", "O -0.2929 1.5195 1.3748"], "static_permittivity_in_r2SCAN_xx_yy_zz": [10.2, 10.4, 12.2], "supercells": {"small": {"atoms": 80, "nearest_image_Å": 9.5}, "main": {"atoms": 170, "nearest_image_Å": 12.6, "matrix": [[-2, -2, -1], [-4, 1, 0], [1, -1, -2]], "k_point": [0.23, -0.188, -0.083]}, "large": {"atoms": 340, "nearest_image_Å": 16.3}}}, "notes_on_the_results": {"notes_with_values_in_HSE06_unless_they_name_another_method": ["In HSE06 the host traps a hole by itself, 0.24 eV from the band's edge, so a further one that a defect holds no more than 0.05 eV deeper isn't counted."]}, "run_times": ["search of many r²SCAN relaxations, four at a time, in the small cell, 10 runs (80 to 81 atoms): 800 to 1,954 s each on 16 vCPUs (AMD EPYC).", "r²SCAN relaxation, in the main cell, 35 runs: 45 to 431 s each on 8 vCPUs (AMD EPYC, Intel Xeon).", "HSE06 band edges, in the primitive cell (10 atoms): 16 s on 32 vCPUs (AMD EPYC).", "r²SCAN band edges, in the primitive cell, 2 runs (10 atoms): 4 to 44 s each on 32 vCPUs (AMD EPYC).", "HSE06 relaxation, in the main cell, 14 runs: 7 to 29 s each on one H100.", "r²SCAN relaxation, in the large cell: 58 s on 32 vCPUs (AMD EPYC).", "r²SCAN relaxation, in the large cell, 2 runs: 6 to 11 s each on one H100.", "PBE0 relaxation, in the main cell, 3 runs: 6 to 12 s each on one H100.", "PBE0 band edges, in the primitive cell (10 atoms): 13 s on 32 vCPUs (AMD EPYC)."]}